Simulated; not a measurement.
{"series": "Ions by the loss of OtBu from Se(OtBu)X, in the gas", "what_changes": "the ligand X", "about": "These values are gathered from the members' own records, and the series may have further members that aren't given here. A pair of members is compared in the methods that have both. The methods disagree on it if two put it in opposite orders, each by more than any stated margin, and it's otherwise too close to tell if one is within that margin. Signs are counted likewise. A percentage is null where the mean size is within the margin. Agreement between methods doesn't show that they're right.", "quantities": [{"quantity": "the threshold at 0 K of dissociative attachment, with the electron on what is lost, in eV", "methods_and_checks": ["A threshold is the least energy that an electron has to bring for the parts at rest, with no barrier or resonance calculated, and a negative one means that the step gives out energy. Single points in PySCF, in a triple-zeta basis with diffuse functions (quadruple zeta for CCSD(T)), on ωB97X-D3(BJ) structures, with a shared spin–orbit shift and, unless the value is vertical, zero-point energy. A member may never have been made. Each ion has the lowest form that any start reached. Other isomers weren't searched for, and may lie lower. Thresholds of attachment aren't checked against measurements."], "members": [{"member": "e⁻ + SeH(OtBu) → SeH + OtBu⁻ (X = H)", "ωB97M-V": 0.38, "PBE0-D3(BJ)": 0.45, "r²SCAN-D4": 0.35, "B2GP-PLYP-D3(BJ)": 0.39, "CCSD(T)": 0.38}, {"member": "e⁻ + SeMe(OtBu) → SeMe + OtBu⁻ (X = Me)", "ωB97M-V": 0.48, "PBE0-D3(BJ)": 0.52, "r²SCAN-D4": 0.43, "B2GP-PLYP-D3(BJ)": 0.49, "CCSD(T)": 0.5}, {"member": "e⁻ + SeCl(OtBu) → SeCl + OtBu⁻ (X = Cl)", "ωB97M-V": 0.58, "PBE0-D3(BJ)": 0.64, "r²SCAN-D4": 0.57, "B2GP-PLYP-D3(BJ)": 0.62, "CCSD(T)": 0.61}, {"member": "e⁻ + Se(NH2)(OtBu) → Se(NH2) + OtBu⁻ (X = NH2, amido)", "ωB97M-V": 0.48, "PBE0-D3(BJ)": 0.5, "r²SCAN-D4": 0.41, "B2GP-PLYP-D3(BJ)": 0.48, "CCSD(T)": 0.51}, {"member": "e⁻ + Se(OH)(OtBu) → Se(OH) + OtBu⁻ (X = OH, hydroxo)", "ωB97M-V": 0.69, "PBE0-D3(BJ)": 0.73, "r²SCAN-D4": 0.66, "B2GP-PLYP-D3(BJ)": 0.71, "CCSD(T)": 0.72}], "agreement": {"margin": 0.05, "all methods": {"on_each_member's_sign": {"agree": 5, "disagree": 0}, "on_each_pair's_order": {"agree": 8, "disagree": 0, "too_close_to_tell": 2}}, "PBE0-D3(BJ) against ωB97M-V": {"on_each_member's_sign": {"agree": 5, "disagree": 0}, "on_each_pair's_order": {"agree": 8, "disagree": 0, "too_close_to_tell": 2}, "mean_difference": 0.046, "mean_absolute_difference_as_percent_of_the_mean_size": 8.8, "mean_absolute_difference_in_changes_between_members_as_percent_of_their_mean_size": 16.7}, "r²SCAN-D4 against ωB97M-V": {"on_each_member's_sign": {"agree": 5, "disagree": 0}, "on_each_pair's_order": {"agree": 9, "disagree": 0, "too_close_to_tell": 1}, "mean_difference": -0.038, "mean_absolute_difference_as_percent_of_the_mean_size": 7.3, "mean_absolute_difference_in_changes_between_members_as_percent_of_their_mean_size": 19.4}, "B2GP-PLYP-D3(BJ) against ωB97M-V": {"on_each_member's_sign": {"agree": 5, "disagree": 0}, "on_each_pair's_order": {"agree": 9, "disagree": 0, "too_close_to_tell": 1}, "mean_difference": 0.016, "mean_absolute_difference_as_percent_of_the_mean_size": 3.1, "mean_absolute_difference_in_changes_between_members_as_percent_of_their_mean_size": 12.5}, "CCSD(T) against ωB97M-V": {"on_each_member's_sign": {"agree": 5, "disagree": 0}, "on_each_pair's_order": {"agree": 9, "disagree": 0, "too_close_to_tell": 1}, "mean_difference": 0.022, "mean_absolute_difference_as_percent_of_the_mean_size": 4.2, "mean_absolute_difference_in_changes_between_members_as_percent_of_their_mean_size": 9.7}}}, {"quantity": "the threshold at 0 K of dissociative ionisation, in eV", "methods_and_checks": ["A threshold is the least energy that an electron has to bring for the parts at rest, with no barrier or resonance calculated, and a negative one means that the step gives out energy. Single points in PySCF, in a triple-zeta basis with diffuse functions (quadruple zeta for CCSD(T)), on ωB97X-D3(BJ) structures, with a shared spin–orbit shift and, unless the value is vertical, zero-point energy. A member may never have been made. Each ion has the lowest form that any start reached. Other isomers weren't searched for, and may lie lower. The check that follows covers only the members that are marked as within it. On 16 measured thresholds of dissociative ionisation (of halomethanes, three hydrides and three carbonyls), ωB97M-V is off by a mean of 0.25 eV (2.1%), which passes the limit of 3% that was set beforehand, as do its trends."], "members": [{"member": "e⁻ + SeH(OtBu) → SeH⁺ + OtBu + 2 e⁻ (X = H)", "ωB97M-V": 11.93, "PBE0-D3(BJ)": 11.89, "r²SCAN-D4": 11.87, "B2GP-PLYP-D3(BJ)": 11.94, "CCSD(T)": 12.02}, {"member": "e⁻ + SeMe(OtBu) → SeMe⁺ + OtBu + 2 e⁻ (X = Me)", "ωB97M-V": 11.1, "PBE0-D3(BJ)": 10.99, "r²SCAN-D4": 10.95, "B2GP-PLYP-D3(BJ)": 11.13, "CCSD(T)": 11.25}, {"member": "e⁻ + SeCl(OtBu) → SeCl⁺ + OtBu + 2 e⁻ (X = Cl)", "ωB97M-V": 11.69, "PBE0-D3(BJ)": 11.58, "r²SCAN-D4": 11.52, "B2GP-PLYP-D3(BJ)": 11.72, "CCSD(T)": 11.83}, {"member": "e⁻ + Se(NH2)(OtBu) → Se(NH2)⁺ + OtBu + 2 e⁻ (X = NH2, amido)", "note": "In ωB97M-V, Se(NH2)⁺ is a mixture of spins (⟨S²⟩ is 0.27, against 0.00 for a pure singlet), and no energy is corrected for that.", "ωB97M-V": 10.79, "PBE0-D3(BJ)": 10.76, "r²SCAN-D4": 10.72, "B2GP-PLYP-D3(BJ)": 10.86, "CCSD(T)": 10.88}, {"member": "e⁻ + Se(OH)(OtBu) → Se(OH)⁺ + OtBu + 2 e⁻ (X = OH, hydroxo)", "ωB97M-V": 11.6, "PBE0-D3(BJ)": 11.49, "r²SCAN-D4": 11.45, "B2GP-PLYP-D3(BJ)": 11.61, "CCSD(T)": 11.75}], "agreement": {"margin": 0.05, "all methods": {"on_each_member's_sign": {"agree": 5, "disagree": 0}, "on_each_pair's_order": {"agree": 10, "disagree": 0}}, "PBE0-D3(BJ) against ωB97M-V": {"on_each_member's_sign": {"agree": 5, "disagree": 0}, "on_each_pair's_order": {"agree": 10, "disagree": 0}, "mean_difference": -0.08, "mean_absolute_difference_as_percent_of_the_mean_size": 0.7, "mean_absolute_difference_in_changes_between_members_as_percent_of_their_mean_size": 8.0}, "r²SCAN-D4 against ωB97M-V": {"on_each_member's_sign": {"agree": 5, "disagree": 0}, "on_each_pair's_order": {"agree": 10, "disagree": 0}, "mean_difference": -0.12, "mean_absolute_difference_as_percent_of_the_mean_size": 1.1, "mean_absolute_difference_in_changes_between_members_as_percent_of_their_mean_size": 10.5}, "B2GP-PLYP-D3(BJ) against ωB97M-V": {"on_each_member's_sign": {"agree": 5, "disagree": 0}, "on_each_pair's_order": {"agree": 10, "disagree": 0}, "mean_difference": 0.03, "mean_absolute_difference_as_percent_of_the_mean_size": 0.3, "mean_absolute_difference_in_changes_between_members_as_percent_of_their_mean_size": 4.9}, "CCSD(T) against ωB97M-V": {"on_each_member's_sign": {"agree": 5, "disagree": 0}, "on_each_pair's_order": {"agree": 10, "disagree": 0}, "mean_difference": 0.124, "mean_absolute_difference_as_percent_of_the_mean_size": 1.1, "mean_absolute_difference_in_changes_between_members_as_percent_of_their_mean_size": 6.3}}}, {"quantity": "the threshold at 0 K of dissociative attachment, with the electron on what remains, in eV", "methods_and_checks": ["A threshold is the least energy that an electron has to bring for the parts at rest, with no barrier or resonance calculated, and a negative one means that the step gives out energy. Single points in PySCF, in a triple-zeta basis with diffuse functions (quadruple zeta for CCSD(T)), on ωB97X-D3(BJ) structures, with a shared spin–orbit shift and, unless the value is vertical, zero-point energy. A member may never have been made. Each ion has the lowest form that any start reached. Other isomers weren't searched for, and may lie lower. Thresholds of attachment aren't checked against measurements."], "members": [{"member": "e⁻ + SeH(OtBu) → SeH⁻ + OtBu (X = H)", "ωB97M-V": 0.08, "PBE0-D3(BJ)": 0.02, "r²SCAN-D4": -0.06, "B2GP-PLYP-D3(BJ)": 0.16, "CCSD(T)": 0.14}, {"member": "e⁻ + SeMe(OtBu) → SeMe⁻ + OtBu (X = Me)", "ωB97M-V": 0.6, "PBE0-D3(BJ)": 0.55, "r²SCAN-D4": 0.48, "B2GP-PLYP-D3(BJ)": 0.67, "CCSD(T)": 0.67}, {"member": "e⁻ + SeCl(OtBu) → SeCl⁻ + OtBu (X = Cl)", "ωB97M-V": -0.03, "PBE0-D3(BJ)": -0.04, "r²SCAN-D4": -0.05, "B2GP-PLYP-D3(BJ)": 0.07, "CCSD(T)": 0.06}, {"member": "e⁻ + Se(NH2)(OtBu) → Se(NH2)⁻ + OtBu (X = NH2, amido)", "ωB97M-V": 0.94, "PBE0-D3(BJ)": 0.9, "r²SCAN-D4": 0.84, "B2GP-PLYP-D3(BJ)": 1.01, "CCSD(T)": 0.99}, {"member": "e⁻ + Se(OH)(OtBu) → Se(OH)⁻ + OtBu (X = OH, hydroxo)", "ωB97M-V": 0.76, "PBE0-D3(BJ)": 0.72, "r²SCAN-D4": 0.7, "B2GP-PLYP-D3(BJ)": 0.83, "CCSD(T)": 0.83}], "agreement": {"margin": 0.05, "all methods": {"on_each_member's_sign": {"agree": 3, "disagree": 1, "too_close_to_tell": 1}, "on_each_pair's_order": {"agree": 9, "disagree": 0, "too_close_to_tell": 1}}, "PBE0-D3(BJ) against ωB97M-V": {"on_each_member's_sign": {"agree": 3, "disagree": 0, "too_close_to_tell": 2}, "on_each_pair's_order": {"agree": 10, "disagree": 0}, "mean_difference": -0.04, "mean_absolute_difference_as_percent_of_the_mean_size": 8.3, "mean_absolute_difference_in_changes_between_members_as_percent_of_their_mean_size": 4.2}, "r²SCAN-D4 against ωB97M-V": {"on_each_member's_sign": {"agree": 3, "disagree": 1, "too_close_to_tell": 1}, "on_each_pair's_order": {"agree": 9, "disagree": 0, "too_close_to_tell": 1}, "mean_difference": -0.088, "mean_absolute_difference_as_percent_of_the_mean_size": 18.3, "mean_absolute_difference_in_changes_between_members_as_percent_of_their_mean_size": 11.5}, "B2GP-PLYP-D3(BJ) against ωB97M-V": {"on_each_member's_sign": {"agree": 4, "disagree": 0, "too_close_to_tell": 1}, "on_each_pair's_order": {"agree": 10, "disagree": 0}, "mean_difference": 0.078, "mean_absolute_difference_as_percent_of_the_mean_size": 16.2, "mean_absolute_difference_in_changes_between_members_as_percent_of_their_mean_size": 2.7}, "CCSD(T) against ωB97M-V": {"on_each_member's_sign": {"agree": 4, "disagree": 0, "too_close_to_tell": 1}, "on_each_pair's_order": {"agree": 10, "disagree": 0}, "mean_difference": 0.068, "mean_absolute_difference_as_percent_of_the_mean_size": 14.1, "mean_absolute_difference_in_changes_between_members_as_percent_of_their_mean_size": 3.4}}}]}